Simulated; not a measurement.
{"formula": "SnV4Se8", "space_group": "C2/m", "property": "relaxed structure and formation energy", "method": {"name": "r²SCAN", "program": "dft", "known_error": "On magnetic metals in our tests, it missed measured formation enthalpies by 0.08 eV per atom and volumes by 2% on average. Its competing phases and elements may have used any of our builds. Put on one zero, their energies agreed within 0.13 meV per atom in nine of ten, but about one magnetic run in fifty ended in another state."}, "notes": ["A learned potential took the relaxation's first steps, and DFT finished it. No distortion of lower symmetry was looked for, except any that an order of spins or orbitals brings, so the crystal may be unstable against one.", "The values with spin–orbit coupling rest on a further run, with no atom moved and the spins started along c. All the others leave it out.", "The hull is built from a list of measured and predicted phases of these elements, in the same method. Most of those were relaxed by a learned potential and then loosely by DFT, which in a few left the potential's cell as it was.", "In our tests the cohesive energies of 22 transition metals missed by 0.4 eV per atom on average, and a compound carries its elements' errors in proportion.", "The states at the Fermi level are averaged over about 0.1 eV.", "A label such as V1 counts that element's sites, in the structure's order.", "Through its 6 Se, Sn shares faces with 2 V, and corners with 12 V. Through its 6 Se, V1 shares edges with 6 V, and corners with 4 Sn. Through its 6 Se, V2 shares a face with 1 Sn, edges with 6 V, and corners with 2 Sn.", "The formation energy is relative to grey Sn, bcc V and trigonal Se.", "Without a U, r²SCAN can turn an insulating sulfide or selenide with moments into a metal, as r²SCAN did GaV₄S₈ in our tests, though most such metals had no gap in HSE06 either.", "r²SCAN can give a metal moments that are too large, or that the real one lacks, and can choose the wrong order."], "values": {"formation_energy_eV_per_atom": -0.845, "energy_above_hull_meV_per_atom": 26, "cohesive_energy_eV_per_atom": 4.09, "band_gap_eV": 0.0, "states_at_fermi_level_per_eV_per_atom": 0.2, "unenhanced_sommerfeld_coefficient_mJ_per_K2_per_mol_of_atoms": 0.46, "density_g_per_cm3": 5.34, "volume_Å3_per_atom": 22.84, "magnetic_order": "antiferromagnetic", "kind_of_order_is_decided_in_this_method": true, "net_moment_μB_per_formula_unit": 0.0, "formation_energy_with_spin_orbit_eV_per_atom": -0.843, "band_gap_with_spin_orbit_eV": 0.0, "states_at_fermi_level_with_spin_orbit_per_eV_per_atom": 0.2, "dimensions_of_bonding": 3, "is_polar": false, "nearest_neighbours_Å": {"V–Se": 2.43, "Sn–Se": 2.83}, "neighbours": {"Sn": "6 Se (2 at 2.83 and 4 at 2.85 Å) [SnSe₆ octahedron, angles 76 to 104°]", "V1": "6 Se (2 at 2.49, 2 at 2.55 and 2 at 2.62 Å) and 3 V (1 at 3.11 and 2 at 3.19 Å) [VSe₆ octahedron, angles 74 to 103°]", "V2": "6 Se at 2.43 to 2.63 Å and 2 V at 3.19 Å [VSe₆ octahedron, angles 79 to 101°]", "Se1": "3 V (2 at 2.62 and 1 at 2.63 Å) and 1 Sn at 2.83 Å", "Se2": "3 V (1 at 2.43 and 2 at 2.49 Å)", "Se3": "3 V (1 at 2.53, 1 at 2.55 and 1 at 2.59 Å) and 1 Sn at 2.85 Å"}, "shortest_distances_of_other_pairs_Å": {"Sn–V": 3.51}, "lowest_mixture_of_other_formulas": [{"formula": "V5Se8", "space_group": "C2/m", "share_of_atoms": 0.8, "formation_energy_eV_per_atom": -0.98, "structure_is_from": "the Materials Project"}, {"formula": "SnSe2", "space_group": "P-3m1", "share_of_atoms": 0.139, "formation_energy_eV_per_atom": -0.426, "structure_is_from": "the Materials Project"}, {"formula": "SnSe", "space_group": "Pnma", "share_of_atoms": 0.061, "formation_energy_eV_per_atom": -0.455, "structure_is_from": "the Materials Project"}], "energy_above_that_mixture_meV_per_atom": 26}, "structure": {"cell": {"a": 12.325, "b": 7.299, "c": 8.793, "beta": 131.34}, "sites": [["Sn", "2a", 0, 0, 0], ["V", "4h", 0, 0.2872, 0.5], ["V", "4i", 0.2869, 0, 0.5261], ["Se", "4i", 0.0085, 0, 0.3292], ["Se", "4i", 0.451, 0, 0.2399], ["Se", "8j", 0.2279, 0.2482, 0.2807]], "relaxed_in": "r²SCAN", "before_relaxation": {"source": "a calculated one from the Alexandria database", "space_group": "C2/m", "cell": {"a": 11.912, "b": 6.982, "c": 8.839, "beta": 127.81}, "sites": [["Sn", "2a", 0, 0, 0], ["V", "4h", 0, 0.3064, 0.5], ["V", "4i", 0.2844, 0, 0.5067], ["Se", "4i", 0.0139, 0, 0.3366], ["Se", "4i", 0.4605, 0, 0.2415], ["Se", "8j", 0.2345, 0.2532, 0.2836]]}}, "notes_on_the_results": {"notes": ["Another structure of this formula, one built by analogy with a form of GeV₄Se₈, in space group F-43m, lies 19 meV per atom below the crystal. That structure has a formation energy of −0.864 eV per atom and 22.6 Å³ per atom, and is listed with 13 atoms in its primitive cell. On its own mesh of k-points, that structure's gap is zero in r²SCAN (a full calculation may find another magnetic order, and a gap that differs by about 1 eV)."]}, "run_times": {"relaxation_and_ground_state": ["The learned potential PET-OMat, first guess at the structure, which DFT may not use (13 atoms): 11 s on 4 vCPUs (AMD EPYC).", "r²SCAN single point, 2 runs (13 atoms): 12 s (108 k-points, light settings) and 42 s (36 k-points, spin-polarised) on 4 vCPUs (Intel Xeon).", "r²SCAN single point, 29 runs (spin-polarised): from 7 s (13 atoms, 128 k-points, light settings) to 3.0 min (26 atoms, 180 k-points) on 16 vCPUs, summing to 16 min.", "r²SCAN relaxation, 4 runs (spin-polarised): from 34 s (13 atoms, 144 k-points, 7 steps) to 1.8 min (26 atoms, 72 k-points, 11 steps) on 16 vCPUs, summing to 4.3 min.", "r²SCAN single point with band energies (26 atoms, 180 k-points, bands at 125 k-points, spin-polarised): 4.6 min on 16 vCPUs (Intel Xeon).", "r²SCAN single point with density of states (26 atoms, 36 k-points, 288-point k-mesh for the density of states, spin-polarised): 85 s on 16 vCPUs (Intel Xeon).", "r²SCAN+SOC single point with density of states (26 atoms, 36 k-points, 288-point k-mesh for the density of states): 1.7 min on 16 vCPUs (AMD EPYC).", "Together these used 7.7 vCPU-hours."]}}